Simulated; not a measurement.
{"formula": "K4HgP2", "space_group": "R-3m", "property": "lattice thermal conductivity", "of": {"temperature_K": 300}, "method": {"name": "the phonons' Boltzmann equation with three-phonon, four-phonon and isotope scattering, and wave-like tunnelling between branches, on forces from r²SCAN+rVV10", "program": "The DFT code, phono3py 4.13 and FourPhonon 1.3, with our own scripts for the force constants", "known_error": "In our test of r²SCAN near 300 K on 44 crystals that are bonded in three dimensions, it lay typically 13% above single crystals' measured values and 50% above polycrystals', and one in ten was off by a factor of 2."}, "notes": ["The conductivity is a mean over directions, for the perfect lattice as it is at 0 K, whether or not that survives to this temperature.", "The force constants were fitted to the forces in 114 randomly displaced supercells, with Born charges found by perturbation theory with r²SCAN.", "The strongest bonds set the cubic forces' share, which says little of a loosely held atom.", "The carriers' medians are weighted by the heat that each mode carries, and that of the free path needn't be the product of the other two. These medians follow whichever modes still carry the heat, so more scattering can raise them.", "Branches are counted from the lowest at each wavevector.", "The phonons' mesh has 1,521 wavevectors, and a listed mode's share of the heat is that of all its equivalent wavevectors together. The modes nearest Γ also stand for the longer waves that the mesh misses, so their shares, and those of the lowest frequencies, depend on the mesh.", "Tunnelling between branches is in the conductivity, and is left out of the shares of the heat and of the medians.", "An element's sites are numbered in the order in which the structure lists them.", "Wavevectors q are in the reciprocal axes of the conventional cell.", "The values leave out spin–orbit coupling.", "The remaining notes are on the crystal's structure and ground state.", "The gap in r²SCAN+rVV10 is typically 20 to 30% too narrow, by our tests."], "structure": {"cell": {"a": 5.606, "c": 26.972}, "sites": [["K", "6c", 0, 0, 0.2072], ["K", "6c", 0, 0, 0.3893], ["Hg", "3a", 0, 0, 0], ["P", "6c", 0, 0, 0.0885]], "relaxed_in": "r²SCAN+rVV10", "starting_structure": "a measured one from the Crystallography Open Database"}, "values": {"conductivity_W_per_m_K": 1.5, "conductivity_by_axis_W_per_m_K": {"a": 1.5, "b": 1.5, "c": 1.4}, "isotopically_pure_conductivity_W_per_m_K": 1.5, "conductivity_in_100_nm_grains_W_per_m_K": 1.0, "conductivity_by_axis_within_one_100_nm_grain_W_per_m_K": {"a": 1.1, "b": 1.1, "c": 1.0}, "frequency_below_which_heat_is_carried_in_100_nm_grains_cm-1": {"50%": 34, "90%": 114}, "percent_of_heat_by_the_lowest_three_branches_in_100_nm_grains": 67, "lattice_thermal_diffusivity_mm2_per_s": 1.3, "isochoric_heat_capacity_MJ_per_m3_K": 1.14, "heat_carriers": {"median_free_path_nm": 30, "median_speed_km_per_s": 1.7, "median_lifetime_ps": 15, "percent_of_heat_capacity_that_carries_half_the_heat": 0.93}, "frequency_below_which_heat_is_carried_cm-1": {"50%": 27, "90%": 97}, "percent_of_heat_by_frequency_cm-1": {"0 to 20": 34, "20 to 40": 38, "40 to 60": 9, "60 to 80": 5, "80 to 100": 5, "100 to 120": 4, "120 to 140": 3, "over 140": 3}, "percent_of_heat_by_branch": {"1": 28, "2": 28, "3": 21, "4": 3, "5": 3, "6": 2, "7 to 21": 15}, "modes_that_carry_the_most_heat": [{"branch": 3, "at": "q = (1/13, 0, 0)", "equivalent_wavevectors": 6, "frequency_cm-1": 18, "speed_km_per_s": 3.2, "lifetime_ps": 54, "percent_of_heat": 5.3}, {"branch": 2, "at": "q = (1/13, 0, 0)", "equivalent_wavevectors": 6, "frequency_cm-1": 10, "speed_km_per_s": 1.9, "lifetime_ps": 140, "percent_of_heat": 4.8}, {"branch": 1, "at": "q = (1/13, 0, 1/3)", "equivalent_wavevectors": 6, "frequency_cm-1": 13, "speed_km_per_s": 1.9, "lifetime_ps": 90, "percent_of_heat": 2.5}, {"branch": 1, "at": "q = (1/13, 0, 0)", "equivalent_wavevectors": 6, "frequency_cm-1": 8, "speed_km_per_s": 1.4, "lifetime_ps": 120, "percent_of_heat": 2.4}, {"branch": 3, "at": "q = (0, 0, 1/3)", "equivalent_wavevectors": 2, "frequency_cm-1": 17, "speed_km_per_s": 3.9, "lifetime_ps": 60, "percent_of_heat": 2.4}, {"branch": 3, "at": "q = (1/13, 0, 1/3)", "equivalent_wavevectors": 6, "frequency_cm-1": 21, "speed_km_per_s": 3.0, "lifetime_ps": 32, "percent_of_heat": 2.3}, {"branch": 3, "at": "q = (0, 1/13, 1/3)", "equivalent_wavevectors": 6, "frequency_cm-1": 22, "speed_km_per_s": 3.1, "lifetime_ps": 29, "percent_of_heat": 2.2}, {"branch": 2, "at": "q = (0, 1/13, 1/3)", "equivalent_wavevectors": 6, "frequency_cm-1": 15, "speed_km_per_s": 2.3, "lifetime_ps": 46, "percent_of_heat": 1.9}], "heat_capacity_weighted_anharmonic_linewidth_percent_of_frequency": 3.8, "cubic_forces_at_classical_thermal_displacements_percent_of_harmonic": 26, "four_phonon_percent_of_heat_carrying_phonons_scattering": 10, "tunnelling_percent_of_conductivity": 7}, "ground_state": {"method": "r²SCAN+rVV10", "program": "dft", "energy_above_hull_meV_per_atom": 0, "magnetic_order": "none"}, "notes_on_the_results": {"notes": ["The conductivity would be 13% higher without four-phonon scattering, and 1% lower in the relaxation-time approximation.", "Our own correction for the longest sound waves, which phono3py's mesh samples poorly, gives 11% of the conductivity.", "The grains' walls are taken to scatter every phonon. The conductivity in grains includes 0.11 W/(m K) of tunnelling, which was calculated again with the walls' scattering added to the modes' widths. The values by axis within one grain include tunnelling.", "Tunnelling isn't calculated again for the mean values without four-phonon scattering and with one isotope of each element, but is held at 0.11 W/(m K).", "By the fitted force constants, the lowest optical mode at Γ is 52 cm⁻¹, moving the atoms mostly perpendicular to c, with 61% of its kinetic energy on K (31% on K1 and 30% on K2) and 39% on P; and the lowest mode of the waves that double the cell, at q = (0, 0, 3/2), is 26 cm⁻¹, moving the atoms mostly perpendicular to c, with 63% of its kinetic energy on Hg, 25% on K (17% on K2) and 12% on P. Under 40 cm⁻¹ the fit can be off by tens of cm⁻¹, and can hide a weak instability. A mode can be low because its atoms are heavy, so these shares needn't show which atom is held most loosely.", "A separate calculation of its harmonic spectrum, by frozen waves, found no imaginary mode at its own wavevectors."]}, "run_times": {"this_property": ["Drawing of randomly displaced supercells: 1 s on 4 vCPUs (Intel Xeon).", "r²SCAN+rVV10 single point, 78 runs: from 6 s (28 atoms, 2×2×2 k-mesh) to 16 s (35 atoms, 12 k-points) on 16 vCPUs (AMD EPYC), summing to 13 min.", "r²SCAN+rVV10 single point, 40 runs: from 13 s (21 atoms, 2×2×2 k-mesh) to 22 s (28 atoms, 6 k-points) on 4 vCPUs (AMD EPYC), summing to 12 min.", "r²SCAN DFPT permittivity and Born charges with their ground state (7 atoms, 108 k-points, further k-points of its own for the field's response): 17 s on 16 vCPUs (AMD EPYC).", "phono3py and FourPhonon, phonon Boltzmann transport with three-phonon scattering and randomly sampled four-phonon processes, after a fit of force constants to given forces (7 atoms, 1,521 three-phonon q-points): 3.2 min on 16 vCPUs (AMD EPYC).", "Together these used 5.2 vCPU-hours."]}}